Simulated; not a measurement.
{"formula": "FrZnI3", "space_group": "Cmc2_1", "property": "orbital make-up of the electronic states", "method": {"name": "r²SCAN+rVV10, with Löwdin's projections of the states", "program": "our DFT code", "known_error": "In our tests on 61 crystals, our DFT code and VASP agreed within 0.05 eV on a centre and 1 point on a share nine times in ten, but another choice of orbitals often changes a share by 10 to 60% of itself, and typically moves a centre by 0.1 eV, or by 0.3 for an early metal's d and 0.7 for a metal's p."}, "notes": ["Our DFT code projects the states on free atoms' orbitals, made orthogonal by Löwdin's method, and our own script averages over energy, so counts and shares are approximate.", "A shell's centre is the mean energy of the middle 80% of its filled states, over all its element's atoms, and its marks are the means around their 10% and 90% points. Its count includes its share of the bonds, so a formally empty shell has one too.", "In our tests against measurement (in arXiv:1505.05245 and arXiv:2007.11150), r²SCAN put the d states of Zn and Cd 1.6 to 3.2 eV too high.", "Energies are from the valence-band top, and states are counted down to −17 eV. A shell may have gaps between its marks, so its centre is a mean and needn't be a level. Weight in a distant band can pull a mark far out, and the centre too.", "The shares of the highest filled and the lowest empty state are means over any states that are degenerate with them. Those within 0.3 eV can differ, since a flatter band nearby can outweigh that state.", "These states are calculated without spin–orbit coupling, which would split I 5p.", "The remaining notes are on the crystal's structure and ground state.", "Nearly all the compounds of Fr from which the hull is built are copies of like elements' compounds, so a missing competing phase is likelier than usual.", "The gap of a halide in r²SCAN+rVV10 is typically 25 to 35% too narrow, by our tests.", "With spin–orbit coupling a gap in r²SCAN+rVV10 is usually too narrow, so it needn't be nearer the real one than the gap without."], "caution": "Some of these results are doubtful; see the notes after them.", "values": {"filled_shells": {"Zn 3d": {"electrons_per_atom": 10.0, "centre_eV": -6.02, "lower_mark_eV": -6.2, "upper_mark_eV": -5.9}, "I 5p": {"electrons_per_atom": 5.6, "centre_eV": -1.21, "lower_mark_eV": -3.2, "upper_mark_eV": -0.3}}, "shares_within_0.3_eV_of_the_valence_band_top_percent": {"I 5p": 97, "Zn 3d": 1, "the rest": 2}, "shares_within_0.3_eV_of_the_conduction_band_bottom_percent": {"I 5p": 27, "the rest": 73}, "shares_of_the_highest_filled_state_percent": {"I 5p": 96, "Zn 3d": 2, "the rest": 2}, "shares_of_the_lowest_empty_state_percent": {"I 5p": 20, "the rest": 80}}, "structure": {"cell": {"a": 8.424, "b": 14.487, "c": 6.944}, "sites": [["Fr", "4a", 0, 0.1232, 0], ["Zn", "4a", 0, 0.4274, 0.1209], ["I", "4a", 0, 0.4, 0.5019], ["I", "8b", 0.2361, 0.1435, 0.5042]], "relaxed_in": "r²SCAN+rVV10", "starting_structure": "a guess, made by putting other elements into another crystal's structure, with its cell estimated from like compounds, by learned potentials and a fit to DFT's volumes"}, "ground_state": {"method": "r²SCAN+rVV10", "program": "our DFT code", "energy_above_hull_meV_per_atom": 0, "magnetic_order": "none"}, "notes_on_the_results": {"notes": ["The rest of the states lies in shells that aren't named, such as most elements' outer s, or in no orbital, as between the atoms. At the conduction-band bottom it is so large that the named shells are a poor description. Most metals' empty p shells aren't projected on, so their neighbours' counts and shares take in part of that weight."]}, "run_times": {"this_property": ["Our DFT code, r²SCAN+rVV10 single point with density of states (10 atoms, 4×4×4 k-mesh, 8×8×8 k-mesh for the density of states): 61 s on 16 vCPUs (AMD EPYC)."]}}